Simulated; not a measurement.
{"formula": "WNi4", "space_group": "I4/m", "property": "surface energy and work function", "of": {"face": "(1 0 1)", "termination": "Ni, with Ni at 0.60 Å and W at 1.20 Å beneath it as cut"}, "method": {"name": "r²SCAN on a slab", "program": "dft", "known_error": "In our r²SCAN tests, work functions were 0.2 eV too low on average and up to 0.7 (37 faces of 16 crystals), and five elements' mean surface energies within 21% of measurement; compounds' are untested."}, "notes": ["The slab has no spin, so any moment that Ni would take up at the face is left out.", "The surface stress is rough: in our test on one face of a metal, it went from 0.8 to 1.9 N/m with the mesh and the thickness.", "The cut breaks 47.4 Ni–Ni (2.51 to 2.55 Å) and 21.1 W–Ni (2.52 Å) bonds per nm², for the two new faces together.", "The slab is bare and stoichiometric. A learned potential (PET-OMat) chose its cut and starting positions, from which r²SCAN relaxed it. A reconstruction may have been missed, and no other thickness was tried.", "The values leave out spin–orbit coupling."], "values": {"surface_energy_J_per_m2": 3.1, "work_function_eV": 4.74, "tensile_surface_stress_averaged_over_directions_N_per_m": 2.4, "outer_atoms_move_out_from_slab_middle_A": {"Ni": -0.12}}, "structure": {"cell": {"a": 5.685, "c": 3.514}, "sites": [["W", "2a", 0, 0, 0], ["Ni", "8h", 0.1989, 0.4006, 0]], "relaxed_in": "r²SCAN", "starting_structure": "a measured one from the Crystallography Open Database", "slab": {"atoms": 25, "thickness_A": 14.9, "surface_cell": {"a": 4.39, "b": 4.39, "gamma": 80.8}}}, "ground_state": {"method": "r²SCAN", "program": "dft", "energy_above_hull_meV_per_atom": 0, "magnetic_order": "none"}, "run_times": {"this_property": ["The learned potential PET-OMat, first guess at the structure, which DFT may not use (5 atoms): 10 s on 4 vCPUs (AMD EPYC).", "The learned potential PET-OMat, screening and relaxations of candidate slabs, 3 runs (at most 112 atoms): from 21 s (1 face) to 61 s (15 faces) on 16 vCPUs (Intel Xeon), summing to 1.8 min.", "r²SCAN relaxation in a fixed cell, 3 runs (cell with vacuum, 4 steps): from 81 s (20 atoms, 121 k-points) to 3.5 min (30 atoms, 54 k-points) on 16 vCPUs (AMD EPYC), summing to 7.5 min.", "r²SCAN single point, 4 runs: from 24 s (5 atoms, 4,352 k-points) to 1.7 min (30 atoms, 117 k-points, cell with vacuum) on 16 vCPUs (AMD EPYC), summing to 4.4 min.", "r²SCAN single point, 2 runs (5 atoms): 90 s (3,718 k-points) and 1.7 min (3,744 k-points) on 4 vCPUs (AMD EPYC).", "Together these used 3.9 vCPU-hours.", "These runs were for 3 cuts of its faces together."]}}